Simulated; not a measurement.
{"formula": "Pb4TiO6", "space_group": "Cc", "property": "Raman spectrum", "method": {"name": "harmonic modes at Γ, from force constants, Born charges and Raman tensors by perturbation theory in r²SCAN, with Placzek's formula for a powder's areas at 532 nm and 300 K, off resonance", "program": "The DFT code, with our own scripts for the modes, their symmetries and their areas", "known_error": "In our tests on 40 insulators, half of 110 measured Raman lines were met within 1.4%, and nine in ten within 7%; the line of largest area was the one that is measured strongest in 8 of 10 crystals (whose spectra we took from memory), and no efficiency was set against a measured one."}, "notes": ["Strongest means of largest area. Widths aren't calculated, and a narrow line may stand taller.", "Only a few kinds of bond are examined in naming a mode's motion, so it may also stretch others.", "The vibrations are calculated without spin–orbit coupling, which can shift them with such heavy atoms.", "Stability away from Γ wasn't calculated.", "The remaining notes are on the crystal's structure and ground state.", "The gap in r²SCAN is typically 20 to 30% too narrow, by our tests.", "With spin–orbit coupling a gap in r²SCAN is usually too narrow, so it needn't be nearer the real one than the gap without."], "caution": "Some of these results are doubtful; see the notes after them.", "values": {"lines_allowed_by_symmetry": 63, "strongest_line_cm-1": 112, "strongest_line_percent_of_area": 16, "strongest_line_efficiency_1e-9_per_cm_per_sr": 400, "total_efficiency_1e-9_per_cm_per_sr": 2400, "lines": [{"frequency_cm-1": 21, "symmetry": "A′", "area_percent_of_strongest": null, "kinetic_energy_and_motion": "Pb 92%"}, {"frequency_cm-1": 26, "symmetry": "A″", "area_percent_of_strongest": null, "kinetic_energy_and_motion": "Pb 88%"}, {"frequency_cm-1": 39, "symmetry": "A′", "area_percent_of_strongest": null, "kinetic_energy_and_motion": "Pb 72%, O 25%"}, {"frequency_cm-1": 39, "symmetry": "A″", "area_percent_of_strongest": null, "kinetic_energy_and_motion": "Pb 88%"}, {"frequency_cm-1": 42, "symmetry": "A″", "area_percent_of_strongest": null, "kinetic_energy_and_motion": "Pb 86%"}, {"frequency_cm-1": 45, "symmetry": "A′", "area_percent_of_strongest": null, "kinetic_energy_and_motion": "Pb 84%"}, {"frequency_cm-1": 54, "symmetry": "A″", "area_percent_of_strongest": 4, "kinetic_energy_and_motion": "Pb 87%"}, {"frequency_cm-1": 54, "symmetry": "A′", "area_percent_of_strongest": 8, "kinetic_energy_and_motion": "Pb 88%"}, {"frequency_cm-1": 56, "symmetry": "A″", "area_percent_of_strongest": 3, "kinetic_energy_and_motion": "Pb 90%"}, {"frequency_cm-1": 61, "symmetry": "A′", "area_percent_of_strongest": 4, "kinetic_energy_and_motion": "Pb 86%"}, {"frequency_cm-1": 67, "symmetry": "A″", "area_percent_of_strongest": 2, "kinetic_energy_and_motion": "Pb 84%"}, {"frequency_cm-1": 67, "symmetry": "A′", "area_percent_of_strongest": 26, "kinetic_energy_and_motion": "Pb 86%"}, {"frequency_cm-1": 71, "symmetry": "A″", "area_percent_of_strongest": 2, "kinetic_energy_and_motion": "Pb 91%"}, {"frequency_cm-1": 73, "symmetry": "A′", "area_percent_of_strongest": 38, "kinetic_energy_and_motion": "Pb 84%"}, {"frequency_cm-1": 77, "symmetry": "A″", "area_percent_of_strongest": 3, "kinetic_energy_and_motion": "Pb 93%"}, {"frequency_cm-1": 85, "symmetry": "A′", "area_percent_of_strongest": 22, "kinetic_energy_and_motion": "Pb 72%, O 22%"}, {"frequency_cm-1": 87, "symmetry": "A″", "area_percent_of_strongest": 9, "kinetic_energy_and_motion": "Pb 90%"}, {"frequency_cm-1": 92, "symmetry": "A′", "area_percent_of_strongest": 25, "kinetic_energy_and_motion": "Pb 50%, O 42%"}, {"frequency_cm-1": 108, "symmetry": "A″", "area_percent_of_strongest": 12, "kinetic_energy_and_motion": "Pb 52%, O 44%"}, {"frequency_cm-1": 112, "symmetry": "A′", "area_percent_of_strongest": 100, "kinetic_energy_and_motion": "Pb 60%, O 38%"}, {"frequency_cm-1": 115, "symmetry": "A″", "area_percent_of_strongest": 4, "kinetic_energy_and_motion": "Pb 72%, O 23%"}, {"frequency_cm-1": 115, "symmetry": "A′", "area_percent_of_strongest": 14, "kinetic_energy_and_motion": "Pb 85%"}, {"frequency_cm-1": 121, "symmetry": "A″", "area_percent_of_strongest": 3, "kinetic_energy_and_motion": "O 63%, Pb 34%"}, {"frequency_cm-1": 128, "symmetry": "A′", "area_percent_of_strongest": 10, "kinetic_energy_and_motion": "O 46%, Pb 40%"}, {"frequency_cm-1": 137, "symmetry": "A″", "area_percent_of_strongest": 8, "kinetic_energy_and_motion": "Pb 55%, O 34%"}, {"frequency_cm-1": 145, "symmetry": "A′", "area_percent_of_strongest": 21, "kinetic_energy_and_motion": "O 50%, Pb 44%"}, {"frequency_cm-1": 149, "symmetry": "A″", "area_percent_of_strongest": 3, "kinetic_energy_and_motion": "O 61%, Ti 24%"}, {"frequency_cm-1": 164, "symmetry": "A′", "area_percent_of_strongest": 5, "kinetic_energy_and_motion": "O 57%, Ti 27%, Pb 16%"}, {"frequency_cm-1": 167, "symmetry": "A″", "area_percent_of_strongest": 8, "kinetic_energy_and_motion": "O 64%, Ti 20%, Pb 16%"}, {"frequency_cm-1": 177, "symmetry": "A″", "area_percent_of_strongest": 6, "kinetic_energy_and_motion": "O 57%, Ti 22%, Pb 21%"}, {"frequency_cm-1": 180, "symmetry": "A′", "area_percent_of_strongest": 26, "kinetic_energy_and_motion": "O 56%, Ti 28%, Pb 16%"}, {"frequency_cm-1": 204, "symmetry": "A″", "area_percent_of_strongest": 4, "kinetic_energy_and_motion": "O 83%"}, {"frequency_cm-1": 212, "symmetry": "A′", "area_percent_of_strongest": 19, "kinetic_energy_and_motion": "O 89%"}, {"frequency_cm-1": 228, "symmetry": "A′", "area_percent_of_strongest": 22, "kinetic_energy_and_motion": "O 82%"}, {"frequency_cm-1": 233, "symmetry": "A″", "area_percent_of_strongest": 6, "kinetic_energy_and_motion": "O 71%, Ti 20%"}, {"frequency_cm-1": 250, "symmetry": "A″", "area_percent_of_strongest": 2, "kinetic_energy_and_motion": "O 94%"}, {"frequency_cm-1": 253, "symmetry": "A′", "area_percent_of_strongest": 9, "kinetic_energy_and_motion": "O 93%"}, {"frequency_cm-1": 270, "symmetry": "A′", "area_percent_of_strongest": 5, "kinetic_energy_and_motion": "O 84%; stretches Pb–O"}, {"frequency_cm-1": 275, "symmetry": "A″", "area_percent_of_strongest": 2, "kinetic_energy_and_motion": "O 81%; stretches Pb–O"}, {"frequency_cm-1": 294, "symmetry": "A′", "area_percent_of_strongest": 11, "kinetic_energy_and_motion": "O 94%; bends TiO₄ groups"}, {"frequency_cm-1": 301, "symmetry": "A″", "area_percent_of_strongest": 3, "kinetic_energy_and_motion": "O 91%; bends TiO₄ groups"}, {"frequency_cm-1": 313, "symmetry": "A″", "area_percent_of_strongest": 3, "kinetic_energy_and_motion": "O 86%; bends TiO₄ groups"}, {"frequency_cm-1": 316, "symmetry": "A′", "area_percent_of_strongest": 9, "kinetic_energy_and_motion": "O 84%; bends TiO₄ groups"}, {"frequency_cm-1": 322, "symmetry": "A′", "area_percent_of_strongest": 15, "kinetic_energy_and_motion": "O 93%; bends TiO₄ groups"}, {"frequency_cm-1": 326, "symmetry": "A″", "area_percent_of_strongest": 3, "kinetic_energy_and_motion": "O 97%; bends TiO₄ groups"}, {"frequency_cm-1": 346, "symmetry": "A′", "area_percent_of_strongest": 13, "kinetic_energy_and_motion": "O 95%; stretches Pb–O"}, {"frequency_cm-1": 353, "symmetry": "A″", "area_percent_of_strongest": 5, "kinetic_energy_and_motion": "O 91%; stretches Pb–O"}, {"frequency_cm-1": 368, "symmetry": "A″", "area_percent_of_strongest": 7, "kinetic_energy_and_motion": "O 93%; stretches Pb–O"}, {"frequency_cm-1": 372, "symmetry": "A′", "area_percent_of_strongest": 15, "kinetic_energy_and_motion": "O 89%; bends TiO₄ groups"}, {"frequency_cm-1": 415, "symmetry": "A″", "area_percent_of_strongest": 5, "kinetic_energy_and_motion": "O 95%; stretches Pb–O"}, {"frequency_cm-1": 420, "symmetry": "A′", "area_percent_of_strongest": 8, "kinetic_energy_and_motion": "O 93%; stretches Pb–O"}, {"frequency_cm-1": 440, "symmetry": "A′", "area_percent_of_strongest": 3, "kinetic_energy_and_motion": "O 95%; stretches Pb–O"}, {"frequency_cm-1": 440, "symmetry": "A″", "area_percent_of_strongest": 3, "kinetic_energy_and_motion": "O 97%; stretches Pb–O"}, {"frequency_cm-1": 462, "symmetry": "A′", "area_percent_of_strongest": 2, "kinetic_energy_and_motion": "O 96%; stretches Pb–O"}, {"frequency_cm-1": 500, "symmetry": "A″", "area_percent_of_strongest": "<1", "kinetic_energy_and_motion": "O 93%; stretches Pb–O"}, {"frequency_cm-1": 607, "symmetry": "A′", "area_percent_of_strongest": 2, "kinetic_energy_and_motion": "O 61%, Ti 39%; stretches Ti–O antisymmetrically"}, {"frequency_cm-1": 618, "symmetry": "A′", "area_percent_of_strongest": 12, "kinetic_energy_and_motion": "O 65%, Ti 35%; stretches Ti–O antisymmetrically"}, {"frequency_cm-1": 624, "symmetry": "A″", "area_percent_of_strongest": 6, "kinetic_energy_and_motion": "O 66%, Ti 34%; stretches Ti–O antisymmetrically"}, {"frequency_cm-1": 629, "symmetry": "A″", "area_percent_of_strongest": 6, "kinetic_energy_and_motion": "O 64%, Ti 36%; stretches Ti–O antisymmetrically"}, {"frequency_cm-1": 668, "symmetry": "A′", "area_percent_of_strongest": 5, "kinetic_energy_and_motion": "O 64%, Ti 36%; stretches Ti–O antisymmetrically"}, {"frequency_cm-1": 719, "symmetry": "A″", "area_percent_of_strongest": "<1", "kinetic_energy_and_motion": "O 68%, Ti 32%; stretches Ti–O antisymmetrically"}, {"frequency_cm-1": 744, "symmetry": "A′", "area_percent_of_strongest": 30, "kinetic_energy_and_motion": "O 95%; stretches Ti–O"}, {"frequency_cm-1": 747, "symmetry": "A″", "area_percent_of_strongest": 5, "kinetic_energy_and_motion": "O 93%; stretches Ti–O"}], "optical_modes_by_where_symmetry_allows_them": {"Raman and infrared": "31A′ + 32A″"}, "mean_electronic_permittivity": 5.09}, "structure": {"cell": {"a": 10.352, "b": 6.682, "c": 12.624, "beta": 106.59}, "sites": [["Pb", "4a", 0, 0.1479, 0], ["Pb", "4a", 0.0874, 0.3213, 0.3083], ["Pb", "4a", 0.2332, 0.2401, 0.6434], ["Pb", "4a", 0.3548, 0.1633, 0.9696], ["Ti", "4a", 0.3621, 0.2651, 0.2277], ["O", "4a", 0.0042, 0.3694, 0.8143], ["O", "4a", 0.073, 0.2791, 0.4838], ["O", "4a", 0.2187, 0.1066, 0.1679], ["O", "4a", 0.3084, 0.4192, 0.329], ["O", "4a", 0.3952, 0.4001, 0.1093], ["O", "4a", 0.3936, 0.1208, 0.5697]], "relaxed_in": "r²SCAN", "starting_structure": "a calculated one from the Alexandria database"}, "ground_state": {"method": "r²SCAN", "program": "dft", "energy_above_hull_meV_per_atom": 101, "magnetic_order": "none"}, "notes_on_the_results": {"notes": ["Its lines under 50 cm⁻¹ aren't counted among the strongest, in the shares or in the efficiencies. They lie close to the laser's own line, and their areas go nearly as the inverse square of an unsure frequency. As calculated, and in percent of the strongest line above 50 cm⁻¹, those areas are 28 at 21, 1 at 26, 35 at 39, 19 at 39, 7 at 42 and 13 at 45 cm⁻¹.", "In the vibration at 112 cm⁻¹, with the largest move of an atom taken as 0.1 Å, the first-order changes of length include −0.01 to +0.05 Å for Pb–O (2.22 to 2.64 Å long, and changing most at 2.28).", "For the three strongest lines above 50 cm⁻¹, the sites with at least 15% of the kinetic energy are: Pb3 (34%) in the A′ line at 112 cm⁻¹; Pb4 (26%), Pb1 (25%) and Pb3 (24%) in the A′ line at 73 cm⁻¹; O1 (49%) and O3 (25%) in the A′ line at 744 cm⁻¹. An element's sites are numbered in the structure's order.", "With a least direct gap of only 2.84 eV in r²SCAN, the Raman strengths are rough, and in our test a gap of 1.2 eV gave ZnO the wrong strongest line. They grow fast as a gap narrows, so any error in the gap shows in them, and a laser of 2.33 eV that is near the real gap, or above it, gives other strengths, by resonance.", "Polar modes are given at their transverse frequencies, with only the Raman area that is scattered within about 15 cm⁻¹ of those. Their longitudinal and oblique waves scatter at other frequencies, up to 767 cm⁻¹, and are left out of the lines, the total and the shares."]}, "run_times": {"this_property": ["r²SCAN DFPT Γ-point phonons, permittivity and Born charges with their ground state (22 atoms, 42 k-points, further k-points of its own for the field's response): 2.2 min on 16 vCPUs (AMD EPYC).", "r²SCAN DFPT Raman tensors and χ⁽²⁾ with their ground state (22 atoms, 32 k-points, further k-points of its own for the field's response): 1.9 min on 16 vCPUs (AMD EPYC).", "Together these used 66 vCPU-minutes."]}}